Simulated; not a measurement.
{"formula": "Cs4KH3F2", "space_group": "Immm", "property": "effective masses", "method": {"name": "r²SCAN+rVV10 without spin–orbit coupling or phonons, as the bare bands' conductivity masses, averaged over each edge's carriers at 300 K", "program": "The DFT code and BoltzTraP2 26.3.1", "known_error": "In our tests against HSE06 with spin–orbit coupling, r²SCAN's mean masses were 8% off for the electrons of 12 semiconductors and 13% off for the holes of nine, which were mostly too light."}, "notes": ["A carrier's mass is the harmonic mean over directions.", "The distance to the next band is the least at one k-point, among the states within 0.1 eV of the edge.", "Values are capped at 50 mₑ. A heavier mass is only rough, and the interpolation's noise can make it far too light.", "Coordinates of k are in the reciprocal axes of the conventional cell.", "The remaining notes are on the crystal's structure and ground state.", "The gap in r²SCAN+rVV10 is typically 20 to 30% too narrow, by our tests."], "structure": {"cell": {"a": 4.181, "b": 5.964, "c": 21.352}, "sites": [["Cs", "4i", 0, 0, 0.1869], ["Cs", "4i", 0, 0, 0.4007], ["K", "2a", 0, 0, 0], ["H", "2d", 0.5, 0, 0.5], ["H", "4j", 0.5, 0, 0.2935], ["F", "4j", 0.5, 0, 0.0838]], "relaxed_in": "r²SCAN+rVV10", "starting_structure": "a calculated one, made by putting other elements into a structure from the Materials Project or the Crystallography Open Database and relaxing it with the learned potential PET-OMat"}, "values": {"electron_mass_mₑ": 0.8, "electron_masses_by_direction_mₑ": {"along a": 0.46, "along b": 0.96, "along c": 1.9}, "electron_density_of_states_mass_mₑ": 1.8, "effective_density_of_conduction_states_at_300_K_per_cm3": 5.8e+19, "conduction_bottom_at": "near k = (0, 0.4, 0)", "distance_to_the_next_conduction_band_eV": 0.13, "hole_mass_mₑ": 1.6, "hole_masses_by_direction_mₑ": {"along b": 0.94, "along a": 1.2, "along c": "over 50"}, "hole_density_of_states_mass_mₑ": 2.7, "effective_density_of_valence_states_at_300_K_per_cm3": 1.1e+20, "valence_top_at": "zone-boundary point k = (0.5, 0.5, 0.5)", "distance_to_the_next_valence_band_eV": 0.14}, "ground_state": {"method": "r²SCAN+rVV10", "program": "dft", "energy_above_hull_meV_per_atom": 31, "magnetic_order": "none"}, "notes_on_the_results": {"notes": ["Holes, whose edge lies at the zone-boundary point k = (0.5, 0.5, 0.5): 0.94 mₑ along b, 1.21 along a and over 200 along c, with a harmonic mean of 1.58. Their density-of-states mass, with all bands and valleys, is 2.66 mₑ. At the edge's own wavevector, the next band lies 0.23 eV lower. Among the states within 0.1 eV of the edge, that vertical distance falls to about 0.14 eV."]}, "run_times": {"this_property": ["r²SCAN+rVV10 single point with band energies, 2 runs (10 atoms, 40 k-points): 12 s (bands at 48 k-points) and 12 s (bands at 2 k-points) on 4 vCPUs (Intel Xeon).", "r²SCAN+rVV10 single point with band energies, 4 runs (10 atoms, 40 k-points): from 10 s (bands at 179 k-points) to 20 s (bands at 320 k-points) on 16 vCPUs (Intel Xeon), summing to 66 s.", "BoltzTraP2, band interpolation and Boltzmann transport (10 atoms, 5 bands, 449 irreducible k-points): 4 s on 4 vCPUs (AMD EPYC).", "Together these used 19 vCPU-minutes."]}}